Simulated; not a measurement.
{"formula": "CaMg2As2", "space_group": "P-3m1", "property": "point defect", "of": {"defect": "interstitial As"}, "method": {"name": "HSE06 supercell at one k-point, with the atoms held where r²SCAN left them after a search in PBEsol, and corrected for its size", "program": "VASP 6.6.1, with our DFT code for the band gap and the permittivities, and pydefect 0.10.1 for the correction"}, "notes": ["Charges from +3 to −3 were calculated, in a supercell of 50 atoms whose images lie 10.4 Å apart. There, at one mean-value k-point, away from Γ, VASP relaxed 24 defect structures with PBEsol, and then, with r²SCAN, the best at each charge that the defect held. A relaxation stops, often at its first step in the second functional, once it is predicted to gain under 4 meV more in the first or 8 meV in the second, and that gain is counted. One that runs out of steps may have up to 50 meV left. The size correction (after Kumagai and Oba) uses a static permittivity of 13.2 to 15.6 by axis.", "Each charge's spin was chosen at a k-point that splits degenerate levels, and in PBEsol unless another came close there, so a higher one may be the true one. Only its likeliest places were calculated, so a lower one may have been missed. Only the nearest neighbours are listed, so longer bonds may be left out.", "The remaining notes are on the crystal's structure and ground state.", "The gap in r²SCAN is typically 20 to 30% too narrow, by our tests."], "caution": "Some of these results are doubtful; see the notes after them.", "structure": {"cell": {"a": 4.347, "c": 7.117}, "sites": [["Ca", "1a", 0, 0, 0], ["Mg", "2d", "1/3", "2/3", 0.3662], ["As", "2d", "1/3", "2/3", 0.7492]], "relaxed_in": "r²SCAN", "starting_structure": "a measured one from the Crystallography Open Database"}, "values": {"host_band_gap_eV": 1.91, "stable_charges": [3, 2, 1, -1], "further_charges_may_be_stable": true, "transition_levels": [{"charges": "+3/+2", "above_valence_band_eV": 0.09, "below_conduction_band_eV": 1.82}, {"charges": "+2/+1", "above_valence_band_eV": 0.28, "below_conduction_band_eV": 1.62}, {"charges": "+1/-1", "above_valence_band_eV": 0.72, "below_conduction_band_eV": 1.18}]}, "ground_state": {"method": "r²SCAN", "program": "our DFT code", "energy_above_hull_meV_per_atom": 0, "magnetic_order": "none"}, "notes_on_the_results": {"notes": ["VASP then ran HSE06 on seven of the defect's structures and on the perfect cell, with the atoms held. Those are the states that were stable in r²SCAN or might become so, and the hybrid hasn't tested any other charge. The valence-band top is the perfect cell's highest level, moved by r²SCAN's step from its k-point to the true top, and the gap of 1.9 eV is HSE06's by our DFT code.", "As the Fermi level rises through the gap, the defect's charge goes from +3 to +2, then +1, then −1. (+3/+2) lies 0.09 eV above the valence-band top and 1.82 eV below the conduction-band bottom. (+2/+1) lies 0.28 eV above the valence-band top and 1.62 eV below the conduction-band bottom. (+1/−1) lies 0.72 eV above the valence-band top and 1.18 eV below the conduction-band bottom. It takes more than one electron at once (negative U), and there the charge 0 lies 0.16 eV higher.", "Counting from the valence-band top, the study from r²SCAN's energies, in the same gap, has (+3/+2) at 0.06 eV; (+2/+1) at 0.29 eV; (+1/−1) at 0.67 eV.", "At a charge of −1, it has 2 As at 2.48 to 2.82 Å, 2 Mg at 2.63 to 2.79 Å and 2 Ca at 2.66 Å. At a charge of +1, it has 2 As at 2.55 Å, 5 Mg at 2.57 to 2.99 Å and 1 Ca at 2.83 Å. At a charge of +2, with one unpaired electron and 63% of the atoms' spin on two As, it has 3 As at 2.58 to 2.94 Å, 5 Mg at 2.69 to 2.99 Å and 1 Ca at 3.02 Å. At a charge of +3, it has 6 Mg at 2.87 to 2.89 Å, 6 As at 2.95 to 3.01 Å and 2 Ca at 3.62 Å.", "That near the valence-band top, and at so high a charge, (+3/+2) and (+2/+1) may not lie in the gap at all, given the error of the correction for the cell's size. The search stops at a charge of +3, though the defect has more electrons to lose. So a level may be missing where the Fermi level is low.", "In r²SCAN another spin lay about as low at a charge of +1. The hybrid wasn't run with that spin, so such a charge may be more stable than it seems here.", "The charge +2 is stable by only 0.10 eV, which is within this method's error, so it may not be stable at all."], "on_the_method": {"known_error": "This sort of defect wasn't checked systematically, but donors' levels deeper than 0.1 eV were 0.3 eV from measured ones on average, and anion vacancies' 0.5 eV."}}, "run_times": {"this_property": ["Our DFT code, r²SCAN single point (5 atoms, 108 k-points): 4 s on 4 vCPUs (AMD EPYC).", "Our DFT code, HSE06 single point with band energies (5 atoms, 108 k-points, bands at 2 k-points): 23 s on 16 vCPUs (AMD EPYC).", "Our DFT code, r²SCAN single point with band energies (5 atoms, 196 k-points, bands at 4 k-points): 5 s on 4 vCPUs (AMD EPYC).", "Our DFT code, r²SCAN DFPT Γ-point phonons, permittivity and Born charges with their ground state (5 atoms, 144 k-points, 405-point k-mesh for the density and further k-points of its own for the field's response): 19 s on 16 vCPUs (AMD EPYC).", "pydefect, finite-size charge corrections, 35 runs: 2 to 3 s each on 4 vCPUs (AMD EPYC), summing to 80 s.", "Its runs, timed or not, include those on the perfect crystal, and the semilocal search for the defect's structures."]}}